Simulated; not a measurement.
{"formula": "WMn2Pt9", "space_group": "P4/mmm", "property": "electric field gradients and quadrupole couplings", "method": {"name": "r²SCAN", "program": "dft", "known_error": "These runs use the DFT code's usual PAW data, as the ground state did."}, "notes": ["The gradients are for atoms at rest. Vzz is the tensor's principal value of largest size. A coupling is the size of eQVzz/h, for the isotope's tabulated quadrupole moment Q (Stone, IAEA, INDC(NDS)-0833, 2021). A site's number counts its element's sites in the structure's order.", "Spin–orbit coupling is left out, which can move the gradients at and beside W and Pt. In our tests it moved some heavy elements' by next to nothing, and Bi's in Bi₂Se₃ by over half.", "The gradients are those of the magnetic state, whose order, uneven filling of the orbitals or slight distortion can give a site a gradient or an asymmetry that the structure's symmetry forbids. Where it makes a site's atoms differ, the largest is given. An NQR line leaves out the hyperfine field of that order, which would split it.", "The remaining notes are on the crystal's structure and ground state.", "r²SCAN can give a metal moments that are too large, or that the real one lacks, and can choose the wrong order."], "caution": "Some of these results are doubtful; see the notes after them.", "structure": {"cell": {"a": 3.925, "c": 11.781}, "sites": [["W", "1a", 0, 0, 0], ["Mn", "2g", 0, 0, 0.3384], ["Pt", "1c", 0.5, 0.5, 0], ["Pt", "2e", 0, 0.5, 0.5], ["Pt", "2h", 0.5, 0.5, 0.332], ["Pt", "4i", 0, 0.5, 0.1628]], "relaxed_in": "r²SCAN", "starting_structure": "a calculated one from the Alexandria database"}, "values": {"sites": {"W": {"Vzz_1e21_V_per_m2": 2.48, "asymmetry": 0.0}, "Mn": {"Vzz_1e21_V_per_m2": 0.58, "asymmetry": 0.0, "isotope": "55Mn", "quadrupole_coupling_size_MHz": 4.6, "highest_NQR_line_MHz": 1.38}, "Pt1": {"Vzz_1e21_V_per_m2": -5.97, "asymmetry": 0.0, "Vzz_axis": "along c"}, "Pt2": {"Vzz_1e21_V_per_m2": -2.79, "asymmetry": 0.23, "Vzz_axis": "at right angles to c"}, "Pt3": {"Vzz_1e21_V_per_m2": -2.39, "asymmetry": 0.0, "Vzz_axis": "along c"}, "Pt4": {"Vzz_1e21_V_per_m2": -5.54, "asymmetry": 0.3, "Vzz_axis": "at right angles to c"}}}, "ground_state": {"method": "r²SCAN", "program": "dft", "energy_above_hull_meV_per_atom": 6, "magnetic_order": "antiferromagnetic", "kind_of_order_is_decided_in_this_method": false}, "notes_on_the_results": {"notes": ["At Pt3, a coarser mesh of k-points changes the gradient by 7%.", "By Löwdin's projections in the DFT code, Pt1's d orbitals hold 8.91 electrons, and dxy + dx²−y² − (dxz + dyz)/2 − dz² is −0.09, with z along the axis of Vzz; Pt2's d orbitals hold 9.03 electrons, and dxy + dx²−y² − (dxz + dyz)/2 − dz² is +0.10, with z along the axis of Vzz; Pt4's d orbitals hold 8.95 electrons, and dxy + dx²−y² − (dxz + dyz)/2 − dz² is −0.01, with z along the axis of Vzz. These counts move charge from anions to cations, so they compare only between sites with like neighbours, and to about 0.03 electron. A positive imbalance makes Vzz more positive, but uneven p orbitals, which aren't counted, often outweigh it.", "The gradient at Pt1, Pt2, Pt3 and Pt4 is what is left of large parts that cancel.", "At W and Mn, a coarser mesh of k-points may change the gradient by up to a quarter, or by 0.04 × 10²¹ V/m² where it is small.", "We haven't compared a gradient at W, Pt1, Pt2, Pt3 and Pt4 with measurement, so the known error doesn't cover it.", "The remaining notes are on the crystal's structure and ground state.", "The magnetic order is undecided, since the lowest states are too close to rank with confidence."]}, "run_times": {"this_property": ["r²SCAN single point with electric field gradients (24 atoms, 512 k-points, spin-polarised): 7.6 min on 16 vCPUs (Intel Xeon).", "r²SCAN single point with electric field gradients on a coarser k-mesh as a check (24 atoms, 324 k-points, spin-polarised): 3.3 min on 16 vCPUs (Intel Xeon).", "r²SCAN single point (24 atoms, 324 k-points, spin-polarised): 63 s on 16 vCPUs (AMD EPYC).", "Together these used 3.2 vCPU-hours."]}}